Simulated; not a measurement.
{"formula": "Ca2MgPd3Sn4", "space_group": "P-4m2", "property": "Bader charges", "method": {"name": "r²SCAN, with Bader's analysis of the density", "program": "our DFT code", "known_error": "In our tests on over 100 crystals, our DFT code's and VASP's mean charges of an element differed by 0.01 e in the median, and by about 0.3 e at most, in perchlorates, where our DFT code's match a calculation with all the electrons."}, "notes": ["Sites are numbered by element in the order of the structure's list, and are given only where an element's atoms differ by 0.05 e or more.", "A Bader charge is not an oxidation state: in a salt it's usually smaller, and in an alloy it also counts how the atoms share the space.", "Our own script averages the atoms' charges, and gives any maximum of the density on a bond between two like atoms of a non-metal or metalloid to those atoms.", "Electrons between the atoms, as in an electride, count as an atom's unless the density has a maximum there.", "The values leave out spin–orbit coupling."], "values": {"mean_charges_e": {"Ca": 1.43, "Mg": 1.51, "Pd": -1.04, "Sn": -0.32}, "charges_of_unlike_sites_e": {"Sn1": 0.24, "Sn2": 0.24, "Sn3": -0.87}, "mean_basin_volumes_Å3": {"Ca": 15.4, "Mg": 6.9, "Pd": 25.9, "Sn": 28.5}}, "structure": {"cell": {"a": 4.437, "c": 11.645}, "sites": [["Ca", "2g", 0, 0.5, 0.2532], ["Mg", "1a", 0, 0, 0], ["Pd", "1b", 0.5, 0.5, 0], ["Pd", "2g", 0, 0.5, 0.6306], ["Sn", "1c", 0.5, 0.5, 0.5], ["Sn", "1d", 0, 0, 0.5], ["Sn", "2g", 0, 0.5, 0.8554]], "relaxed_in": "r²SCAN", "starting_structure": "a calculated one from the Alexandria database"}, "ground_state": {"method": "r²SCAN", "program": "our DFT code", "energy_above_hull_meV_per_atom": 81, "magnetic_order": "none"}, "run_times": {"this_property": ["Our DFT code, r²SCAN single point with Bader charges (10 atoms, 384 k-points): 60 s on 4 vCPUs (Intel Xeon)."]}}